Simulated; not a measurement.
{"material": "amorphous W₆₄Fe₁₈P₁₁N₇", "nominal_atomic_percent": {"Fe": 18.0, "N": 7.0, "P": 11.0, "W": 64.0}, "how_its_cells_were_made": "The learned potential PET-OMat-S 1.0 cooled 6 melts of about 100 atoms (starting temperature 4200 to 4500 K) at 91 to 98 K/ps, with its pressure corrected to DFT's, to 45% of their starting temperature, and then to 300 K in a few ps. VASP, in r²SCAN at one k-point, with collinear spin from a ferromagnetic start, then relaxed each glass's atoms and volume at 0 K. Springs keep nitrogen atoms from pairing while a cell is hot, so a real melt might lose that nitrogen as gas. So fast a quench leaves more disorder than a real glass has, and the composition may really crystallise or unmix.", "cell": "Number 1 of 6. One cell's values scatter about the glass's.", "atoms_in_the_cell": {"Fe": 18, "N": 7, "P": 11, "W": 64}, "structure": {"method": "A learned potential's quench, relaxed in r²SCAN by VASP.", "cubic_cell_side_angstrom": 11.243, "positions_angstrom": {"Fe": [[2.59, 0.72, 9.41], [11.14, 10.48, 2.84], [2.13, 10.33, 11.18], [6.17, 8.81, 0.58], [5.83, 8.98, 5.23], [1.09, 4.18, 10.75], [9.87, 4.17, 9.9], [10.3, 8.02, 2.09], [7.73, 7.1, 1.58], [7.7, 6.97, 10.02], [2.81, 1.88, 4.07], [9.66, 3.9, 7.48], [7.25, 7.28, 4.31], [6.21, 2.09, 8.35], [0.72, 3.81, 6.77], [5.09, 3.76, 1.49], [0.97, 0.16, 4.86], [4.41, 7.83, 7.03]], "N": [[5.95, 10.78, 6.04], [2.96, 4.41, 10.3], [2.62, 7.7, 7.72], [10.1, 2.33, 10.67], [9.45, 1.94, 2.38], [8.86, 10.4, 5.56], [0.71, 7.31, 2.97]], "P": [[4.64, 1.48, 9.6], [4.04, 4.73, 3.19], [0.1, 4.42, 3.41], [9.67, 1.67, 6.98], [5.63, 6.19, 8.9], [7.91, 8.9, 8.63], [0.92, 2.34, 5.2], [2.26, 10.06, 3.87], [6.71, 8.89, 2.81], [4.56, 2.13, 6.73], [9.52, 7.37, 4.23]], "W": [[0.57, 5.9, 1.53], [0.15, 1.84, 2.97], [2.27, 0.36, 2.06], [8.56, 9.26, 0.39], [8.52, 2.02, 9.33], [2.15, 6.07, 3.83], [5.59, 8.59, 9.36], [2.08, 3.44, 2.18], [6.67, 0.44, 4.3], [5.04, 4.52, 7.21], [9.11, 5.35, 3.02], [6.87, 7.11, 7.09], [5.73, 6.24, 0.11], [7.44, 2.55, 6.25], [9.44, 10.82, 9.28], [8.86, 9.64, 3.55], [11.01, 9.97, 0.37], [0.71, 10.45, 8.98], [1.89, 8.58, 1.98], [9.23, 6.28, 7.96], [0.12, 2.07, 8.77], [7.57, 2.6, 2.59], [0.37, 5.45, 8.67], [0.5, 8.03, 7.55], [9.3, 0.92, 4.38], [9.16, 0.78, 0.69], [4.52, 9.93, 2.63], [7.67, 4.44, 0.36], [2.62, 3.62, 8.38], [3.23, 6.28, 9.27], [3.77, 8.25, 0.17], [2.28, 9.85, 6.52], [0.53, 8.42, 4.68], [4.99, 6.06, 5.09], [6.88, 11.1, 1.63], [4.73, 1.44, 2.36], [10.11, 8.24, 9.56], [4.81, 10.98, 7.84], [10.78, 5.94, 5.77], [7.74, 0.04, 7.1], [6.87, 10.94, 9.91], [3.13, 5.62, 0.82], [4.98, 4.04, 10.04], [3.01, 3.86, 5.49], [4.74, 7.22, 2.54], [9.18, 8.51, 6.32], [7.39, 4.43, 8.79], [9.85, 3.45, 5.02], [4.1, 0.05, 5.12], [10.32, 3.57, 1.12], [4.53, 10.91, 11.24], [9.78, 6.23, 0.0], [2.17, 1.3, 7.0], [5.42, 3.01, 4.5], [6.56, 5.15, 2.91], [7.68, 5.02, 5.63], [3.27, 2.4, 0.14], [3.47, 8.24, 4.7], [2.18, 6.12, 6.5], [3.04, 9.2, 9.02], [1.15, 7.59, 10.73], [10.7, 10.72, 6.62], [6.38, 2.04, 0.06], [0.73, 1.4, 0.02]]}}, "density": {"method": "The volume that VASP's r²SCAN gave after the learned potential's quench.", "known_error": "Against 31 measured amorphous metals it was 3% high on average, and its root-mean-square error in a change was 9%.", "g_per_cm3": 15.4}}